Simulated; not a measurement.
{"property": "formation energy and charge levels of a defect in a 2D semiconductor or insulator", "host": "monolayer MoTe₂ (2H)", "formula": "MoTe2", "defect": "an adatom of Cr", "symbol": "Cr_ad", "series": ["Adatoms on monolayer MoTe₂, with what is put in changing", "Monolayers with Cr as an adatom, with the host changing"], "method": "Plane-wave PAW DFT in our DFT code, on a free-standing monolayer that repeats only in its plane, with no symmetry and no vibrations. r²SCAN+rVV10 made 117 rough relaxations in a cell of 36 sites at one k-point, from different sites, remade bonds, random moves and net spins, and from the lowest neutral shapes among 120 relaxations in the learned potential PET-MAD and in another. r²SCAN+rVV10 relaxed the lowest few at each charge in the main cell of 108 sites at Γ, and HSE06, which has no dispersion here, relaxed the lowest few of those, and each charge's shape at the next. r²SCAN+rVV10 also tried HSE06's lowest. rev-vdW-DF2 relaxed only r²SCAN+rVV10's lowest, or failing that HSE06's. Each of these three functionals has its own lattice, which is held. Forces were brought under 0.025 eV/Å. The charges from −2 to +2 were tried. The screened hybrid is a single point on HSE06's structure. It is r²SCAN with a share of exact exchange that follows the sheet's calculated screening, from 5% at short range to 100% at long range. Spin–orbit coupling is only in the values that name it, which are single points with any moment along the normal. Each listed charge's lowest state in the main cell was tested by our DFT code's search for lower electronic states. A charged cell is corrected to a lone defect by our own form of the dielectric-slab correction (after Komsa and others, Phys. Rev. X 4, 031044), with r²SCAN+rVV10's static polarisabilities and the far atoms' potentials.", "lab_check_and_known_error": "This kind missed its lab check for levels, sites and ionisation energies, and passed it for the type of doping. The levels were measured by tunnelling in Mo and W dichalcogenides on substrates, while these sheets are free, and are themselves uncertain by 0.1 to 0.35 eV. With spin–orbit shifts added, HSE06's one-electron levels missed 21 measured depths by 0.30 eV on average (14% of the gap, against a mark of 10%), mostly by being shallower, and ordered 87% of clearly different pairs rightly. Its charge transition levels missed 12 by 0.29 eV (15%), the screened hybrid's by 0.27 (14%), and both ordered only 55% rightly. HSE06 had the measured type of doping in 24 of 26 cases, and the site, shape or spin in 10 of 14, some of them measured on thicker crystals, and two hosts' ionisation energies missed by 3% on average. Before doubtful measurements were set aside those were 25 of 29, 10 of 15 and, for three hosts, 6%. No formation energy was checked against a measurement. In r²SCAN+rVV10, and mostly in Mo and W dichalcogenides, a cell about twice as large moved formation energies and levels by 0.02 eV on average (under 1% of the mean energy or gap), though a shallow carrier's can move by 0.2. In that functional VASP repeated 49 formation energies to 0.02 eV on average (0.7% of their mean size), and 99 levels to under 0.01 eV (0.3% of the gap). In 59 cases from across this kind, a search with three times the starts found an HSE06 state that was over 0.1 eV lower (4% of a typical gap) at 10 of 195 charges, by up to 0.85 eV, though at none in a Mo or W dichalcogenide.", "definitions": "A defect counts as named while its guests stay near their sites and no other atom leaves its own by most of a bond. Other defects of the same atoms, such as swaps, weren't searched in full. Charge transition levels are thermodynamic, between the lowest shapes and spins found at each charge, and include the weakly screened energy of charging a sheet in vacuum. Of the band gaps, only the screened hybrid's and G₀W₀'s have that energy too, so a level just beyond another method's edge (a negative depth) can be inside a free sheet's gap. The screened hybrid's depths can be a few tenths of an eV too large, as its gap is mostly wider than G₀W₀'s and lacks spin–orbit coupling. A substrate or a dielectric would narrow the gap, and make donors and acceptors shallower. A carrier spreads over the cell if its mean weight on the outer half of the atoms is over 60% of that on all. A charge that is only such a carrier isn't counted, and a method that doesn't hold a charge has no value for its levels. A defect that is positive at mid-gap acts as a donor, and one that is negative as an acceptor, while a neutral one may still be a deep trap. There two charges are given where a level lies within 0.1 eV, and a neutral defect's spread carrier counts as given up. The screening length is 2π times the in-plane polarisability. One-electron levels are Kohn–Sham eigenvalues above that method's valence band, aligned by the far atoms with no charge correction. They're among the ten bands on either side of the last filled one, less those that spread over the cell. Without spin or spin–orbit coupling each holds two electrons. HSE06's solid reservoirs have r²SCAN+rVV10's cells, which are scaled to its own minimum unless they hold layers, chains or molecules. In a limit that is rich in one of the host's elements, the monolayer sets the other's, and no further compound is considered. A method in which the monolayer is unstable against its elements has no such limits. Heights count from the bent sheet, and nearest atoms are in Å from the defect's middle, with z along the normal. Moments are Hirshfeld's. A small v is a vacancy.", "notes": ["The functionals differ over magnetic metals, and HSE06 suits them least, so formation energies from metallic Cr are less sure, though the levels don't rest on that. In HSE06, r²SCAN+rVV10 and rev-vdW-DF2 that metal has 3.2, 2.4 and 0.7 μB, and a cohesion of 2.8, 3.7 and 4.3 eV an atom.", "In HSE06 and r²SCAN+rVV10 neutral Cr_ad is metastable, since the same atoms are lower as another defect, which is described at the end. No barrier between them was calculated, and no other neutral value is of that form.", "Cr_ad(0) has another spin within 0.05 eV in HSE06, so its spin is undecided.", "Cr_ad(-1) has another spin within 0.05 eV in HSE06, so its spin is undecided.", "Cr_ad(-1) has opposed moments in HSE06, which favours them, so it may be a broken-symmetry stand-in for the true spin state. Its largest moment is 4.6 μB there, and 4.5 in r²SCAN+rVV10.", "At the charge +2, HSE06 didn't hold a further hole at the defect.", "At the charge -2, r²SCAN+rVV10 didn't hold a further electron at the defect."], "host_values": {"lattice_constants_Å": {"HSE06": [3.512], "r²SCAN+rVV10": [3.54], "rev-vdW-DF2": [3.538]}, "bonds_in_HSE06_Å": {"Mo–Te": [2.7]}, "band_gap_eV": {"HSE06": 1.57, "screened hybrid": 1.9, "r²SCAN+rVV10": 1.17, "rev-vdW-DF2": 1.11, "r²SCAN+rVV10 with spin–orbit coupling": 1.04, "G₀W₀ from r²SCAN, on HSE06's structure": 1.67}, "valence_band_from_the_vacuum_eV": {"HSE06": -5.22, "screened hybrid": -5.4, "r²SCAN+rVV10": -5.08, "rev-vdW-DF2": -5.08, "r²SCAN+rVV10 with spin–orbit coupling": -4.95}, "static_screening_length_in_r²SCAN+rVV10_Å": 67.6, "carriers_trapped_by_the_perfect_sheet": {"about": "In the same cells and methods, the sheet with no defect was searched for a pair of holes or of electrons that traps itself, from joined atoms and broken bonds, and in HSE06 for a single carrier, from a few distortions. A positive depth means that they are lower trapped than in the band, and a negative one that the state is metastable. No barrier to trapping was calculated, and none of this was checked against a measurement.", "states": [{"carriers": "an electron", "structure_in_HSE06": "No bond is made or broken. The largest moment is 0.78 μB, on Mo.", "transition": "(0/-1)", "below_the_conduction_band_eV": {"HSE06": -0.06, "screened hybrid": 0.02}}, {"carriers": "two electrons", "structure_in_HSE06": "No bond is made or broken. The largest moment is 0.80 μB, on Mo.", "transition": "(0/-2)", "below_the_conduction_band_eV": {"HSE06": -0.33, "screened hybrid": -0.24}}]}, "formation_energy_eV_per_formula_unit": {"HSE06": -1.0, "r²SCAN+rVV10": -0.66, "rev-vdW-DF2": -0.53}}, "formation_energy_when_neutral_eV": {"caution": "Some of these results are doubtful; see the notes after them.", "from bcc Cr": {"HSE06": 2.11, "r²SCAN+rVV10": 2.62, "rev-vdW-DF2": 3.23}, "notes_on_the_results": {"caution": ["At the charge 0 the same atoms were 0.4 eV lower as another defect, in HSE06, which isn't counted."]}}, "energy_released_as_the_free_neutral_atom_joins_the_sheet_eV": {"HSE06": 0.69, "r²SCAN+rVV10": 1.13, "rev-vdW-DF2": 1.11}, "charge_with_the_Fermi_level_at_mid_gap": {"HSE06": "+1", "screened hybrid": "+1 or 0", "r²SCAN+rVV10": "+1 or 0", "rev-vdW-DF2": "+1 or 0"}, "charges_stable_within_the_gap": {"HSE06": [1, 0], "screened hybrid": [1, 0]}, "charge_transition_levels": [{"transition": "(+1/0)", "caution": "Some of these results are doubtful; see the notes after them.", "from_the_vacuum_eV": {"HSE06": -4.33, "screened hybrid": -4.42, "r²SCAN+rVV10": -4.47, "rev-vdW-DF2": -4.53, "r²SCAN+rVV10 with spin–orbit coupling": -4.46}, "above_the_valence_band_eV": {"HSE06": 0.89, "screened hybrid": 0.98, "r²SCAN+rVV10": 0.61, "rev-vdW-DF2": 0.55, "r²SCAN+rVV10 with spin–orbit coupling": 0.49}, "below_the_conduction_band_eV": {"HSE06": 0.68, "screened hybrid": 0.93, "r²SCAN+rVV10": 0.57, "rev-vdW-DF2": 0.56, "r²SCAN+rVV10 with spin–orbit coupling": 0.55}, "notes_on_the_results": {"caution": ["At the charge 0 the same atoms were 0.4 eV lower as another defect, in HSE06, which isn't counted."]}}, {"transition": "(0/-1)", "caution": "Some of these results are doubtful; see the notes after them.", "from_the_vacuum_eV": {"HSE06": -3.62, "screened hybrid": -3.42, "r²SCAN+rVV10": -3.49, "r²SCAN+rVV10 with spin–orbit coupling": -3.48}, "above_the_valence_band_eV": {"HSE06": 1.6, "screened hybrid": 1.98, "r²SCAN+rVV10": 1.58, "r²SCAN+rVV10 with spin–orbit coupling": 1.47}, "below_the_conduction_band_eV": {"HSE06": -0.03, "screened hybrid": -0.07, "r²SCAN+rVV10": -0.41, "r²SCAN+rVV10 with spin–orbit coupling": -0.43}, "notes_on_the_results": {"caution": ["In HSE06 and the screened hybrid the perfect sheet's own level for trapped electrons is deeper than this one or within 0.2 eV of it, so in this step the defect holds them little better, if at all. At the charge -1 the carrier is lower when spread over the cell in r²SCAN+rVV10, where a higher state that holds it is counted. At the charge 0 the same atoms were 0.4 eV lower as another defect, in HSE06, which isn't counted."]}}], "agreement_of_the_methods": "HSE06, r²SCAN+rVV10 and rev-vdW-DF2 agree on the sign of the formation energy from the elements, and span 1.12 eV, or 35% of the largest. HSE06, screened hybrid, r²SCAN+rVV10 and rev-vdW-DF2 agree on its charge at mid-gap, though a level lies close to there. From the vacuum, the 4 functionals' (+1/0) levels span 0.20 eV, or 13% of HSE06's gap. From the vacuum, the 3 functionals' (0/-1) levels span 0.20 eV, or 13% of HSE06's gap.", "states": [{"charge": 1, "method": "HSE06", "net_spin_μB": 5, "structure": "One Cr lies 1.78 Å beyond the sheet's outer plane of atoms, in line with a site of Mo along the normal, with 3 Te at 2.76 Å.", "largest_moments_μB": ["Cr 4.62", "Mo 0.14", "Te 0.05", "Te 0.05", "Te 0.05"], "Bader_charges_e": ["Cr +0.71"], "one_electron_levels_in_the_gap_eV": {"HSE06": ["1.32: up, empty, 44% on Mo, 29% on Cr, 27% on Te"], "r²SCAN+rVV10 with spin–orbit coupling": ["0.81: empty"]}, "charge_correction_eV": 0.75, "nearest_atoms": ["Cr 0.00 0.00 3.60", "Te 0.00 2.09 1.80", "Te 1.81 -1.05 1.80", "Te -1.81 -1.05 1.80", "Mo 0.00 0.00 0.05"], "next_states_found": [{"higher_by_eV": {"HSE06": 0.14}, "net_spin_μB": 5, "structure": "One Cr lies 1.96 Å beyond the sheet's outer plane of atoms, in a hollow, with 3 Te at 2.84 Å."}]}, {"charge": 0, "method": "HSE06", "net_spin_μB": 6, "structure": "One Cr lies 1.83 Å beyond the sheet's outer plane of atoms, in line with a site of Mo along the normal, with 3 Te at 2.78 Å.", "largest_moments_μB": ["Cr 4.81", "Mo 0.65", "Te 0.07", "Te 0.07", "Te 0.07"], "Bader_charges_e": ["Cr +0.54"], "one_electron_levels_in_the_gap_eV": {"HSE06": ["0.99: up, filled, 54% on Mo, 26% on Te, 20% on Cr"], "r²SCAN+rVV10 with spin–orbit coupling": ["0.02 (×2): filled", "0.75: filled"]}, "nearest_atoms": ["Cr 0.00 0.00 3.66", "Te 0.00 2.09 1.82", "Te 1.81 -1.05 1.82", "Te -1.81 -1.05 1.82", "Mo 0.00 0.00 0.07"], "next_states_found": [{"higher_by_eV": {"HSE06": 0.05}, "net_spin_μB": 4, "structure": "One Cr lies 1.65 Å beyond the sheet's outer plane of atoms, in line with a site of Mo along the normal, with 3 Te at 2.72 Å and 1 Mo at 3.39 Å. Its moments are opposed (a broken-symmetry state), so this isn't a true gap between multiplets."}, {"higher_by_eV": {"HSE06": 0.09}, "net_spin_μB": 6, "structure": "One Cr lies 2.12 Å beyond the sheet's outer plane of atoms, in a hollow, with 3 Te at 2.93 Å."}]}, {"charge": -1, "method": "HSE06", "net_spin_μB": 3, "structure": "One Cr lies 1.66 Å beyond the sheet's outer plane of atoms, in line with a site of Mo along the normal, with 3 Te at 2.71 (×2) and 2.73 Å and 1 Mo at 3.41 Å.", "largest_moments_μB": ["Cr 4.62", "Mo -0.79", "Mo -0.79", "Mo -0.61", "Mo 0.12", "Mo 0.12", "Mo 0.09"], "Bader_charges_e": ["Cr +0.63"], "one_electron_levels_in_the_gap_eV": {"HSE06": ["0.76: up, filled, 67% on Mo, 28% on Te, 5% on Cr", "1.52: up, empty, 37% on Cr, 35% on Mo, 27% on Te", "0.60 (×2): down, filled, 72% on Mo, 27% on Te"], "r²SCAN+rVV10 with spin–orbit coupling": ["0.49: filled", "0.63: filled", "0.69: filled", "0.97: empty"]}, "charge_correction_eV": 0.59, "nearest_atoms": ["Cr 0.00 0.00 3.48", "Te 1.79 -1.06 1.74", "Te -1.79 -1.06 1.73", "Te 0.00 2.22 1.90", "Mo 0.00 0.23 0.08"], "next_states_found": [{"higher_by_eV": {"HSE06": 0.01}, "net_spin_μB": 5, "structure": "One Cr lies 1.74 Å beyond the sheet's outer plane of atoms, in line with a site of Mo along the normal, with 3 Te at 2.74 (×2) and 2.76 Å and 1 Mo at 3.50 Å. Its moments are opposed (a broken-symmetry state), so this isn't a true gap between multiplets."}]}], "lowest_neutral_shapes_of_the_search": [{"method": "r²SCAN+rVV10, roughly, in the small cell", "above_the_lowest_eV": 0.0, "net_spin_μB": 6, "structure": "One Cr lies 1.81 Å beyond the sheet's outer plane of atoms, in line with a site of Mo along the normal, with 3 Te at 2.77 Å."}, {"method": "r²SCAN+rVV10, roughly, in the small cell", "above_the_lowest_eV": 0.12, "net_spin_μB": 6, "structure": "One Cr lies 2.01 Å beyond the sheet's outer plane of atoms, in a hollow, with 3 Te at 2.85 and 2.88 (×2) Å."}, {"method": "r²SCAN+rVV10, roughly, in the small cell", "above_the_lowest_eV": 0.23, "net_spin_μB": 4, "structure": "One Cr lies 1.51 Å beyond the sheet's outer plane of atoms, in line with a site of Mo along the normal, with 3 Te at 2.65 Å and 1 Mo at 3.23 Å."}, {"method": "r²SCAN+rVV10, roughly, in the small cell", "above_the_lowest_eV": 0.44, "net_spin_μB": 4, "structure": "One Cr lies 1.79 Å beyond the sheet's outer plane of atoms, in a hollow, with 3 Te at 2.73 (×2) and 2.79 Å."}], "the_same_neutral_atoms_as_another_defect": {"lower_by_eV": {"HSE06": 0.37, "r²SCAN+rVV10": 1.04}, "method": "HSE06", "net_spin_μB": 2, "structure": "One Cr lies in the sheet's middle plane, in a hollow, with 3 Mo at 2.43 Å and 6 Te at 2.69 Å."}, "run_times": ["r²SCAN+rVV10 single point in our DFT code (36 atoms): 14 s on 4 vCPUs (AMD EPYC).", "r²SCAN+rVV10 rough relaxations of the search, up to eight in turn, in our DFT code, 20 runs (37 atoms): 140 to 11,453 s each on 4 vCPUs (AMD EPYC, Intel Xeon).", "relaxations with a learned potential, and not DFT (37 atoms): 11 s on one shared H100.", "relaxations with the learned potential PET-MAD, and not DFT (37 atoms): 135 s on 16 vCPUs (AMD EPYC).", "r²SCAN+rVV10 single point in our DFT code, 5 runs (108 to 109 atoms): 43 to 204 s each on 16 vCPUs (AMD EPYC, Intel Xeon).", "r²SCAN+rVV10 relaxation in our DFT code, 16 runs (109 atoms): 152 to 708 s each on 16 vCPUs (AMD EPYC, AMD EPYC 9755, Intel Xeon).", "HSE06 single point in our DFT code (108 atoms): 14 s on one H100.", "HSE06 relaxation in our DFT code, 12 runs (109 atoms): 17 to 40 s each on one H200.", "r²SCAN+rVV10 search for a lower electronic state in our DFT code, 4 runs (109 atoms): 297 to 690 s each on 16 vCPUs (AMD EPYC, Intel Xeon).", "HSE06 search for a lower electronic state in our DFT code, 4 runs (109 atoms): 53 to 184 s each on one H200.", "screened hybrid single point in our DFT code (108 atoms): 31 s on one H200.", "screened hybrid single point with a search for a lower electronic state in our DFT code, 3 runs (109 atoms): 110 to 159 s each on one H200.", "rev-vdW-DF2 single point in our DFT code (108 atoms): 26 s on 16 vCPUs (AMD EPYC).", "rev-vdW-DF2 relaxation with a search for a lower electronic state in our DFT code, 3 runs (109 atoms): 144 to 549 s each on 16 vCPUs (AMD EPYC, Intel Xeon).", "r²SCAN+rVV10 spin–orbit single point in our DFT code (108 atoms): 15 s on one H200.", "r²SCAN+rVV10 spin–orbit single point with a search for a lower electronic state in our DFT code, 3 runs (109 atoms): 43 to 56 s each on one H200.", "HSE06 search for a lower electronic state in our DFT code (109 atoms): 7,896 s on 32 vCPUs (AMD EPYC 9755)."]}